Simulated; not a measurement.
{"formula": "SrZnCr2O8", "space_group": "R-3", "property": "orbital make-up of the electronic states", "method": {"name": "r²SCAN, with Löwdin's projections of the states", "program": "our DFT code", "known_error": "In our tests on 61 crystals, our DFT code and VASP agreed within 0.05 eV on a centre and 1 point on a share nine times in ten, but another choice of orbitals often changes a share by 10 to 60% of itself, and typically moves a centre by 0.1 eV, or by 0.3 for an early metal's d and 0.7 for a metal's p."}, "notes": ["Our DFT code projects the states on free atoms' orbitals, made orthogonal by Löwdin's method, and our own script averages over energy, so counts and shares are approximate.", "A shell's centre is the mean energy of the middle 80% of its filled states, over all its element's atoms, and its marks are the means around their 10% and 90% points. Its count includes its share of the bonds, so a formally empty shell has one too.", "What a shell has below the lowest energy that is counted, as in the 2s bands of N, O and F, is left out, so its count can be short.", "In our tests against measurement (in arXiv:1505.05245 and arXiv:2007.11150), r²SCAN put the d states of Zn and Cd 1.6 to 3.2 eV too high.", "Energies are from the valence-band top, and states are counted down to −12 eV, or −17 for Zn 3d. A shell may have gaps between its marks, so its centre is a mean and needn't be a level. Weight in a distant band can pull a mark far out, and the centre too.", "The shares of the highest filled and the lowest empty state are means over any states that are degenerate with them. Those within 0.3 eV can differ, since a flatter band nearby can outweigh that state.", "The rest of the states lies in shells that aren't named, such as most elements' outer s, or in no orbital, as between the atoms. Most metals' empty p shells aren't projected on, so their neighbours' counts and shares take in part of that weight.", "The empty d shell of Sr is projected on for the shares, and not for the counts.", "The d shell of Sr is wide enough to take in part of the neighbours' states, so its weight in the filled states can be too high.", "The remaining notes are on the crystal's structure and ground state.", "In a chromate or an alkali metal's vanadate, the gap in r²SCAN can be too wide, as four were by 15 to 23% in our tests."], "structure": {"cell": {"a": 4.942, "c": 21.177}, "sites": [["Sr", "3a", 0, 0, 0], ["Zn", "3b", 0, 0, 0.5], ["Cr", "6c", 0, 0, 0.2468], ["O", "6c", 0, 0, 0.3241], ["O", "18f", 0.0033, 0.3198, 0.2246]], "relaxed_in": "r²SCAN", "starting_structure": "a calculated one from the Alexandria database"}, "values": {"filled_shells": {"Zn 3d": {"electrons_per_atom": 9.9, "centre_eV": -3.95, "lower_mark_eV": -5.0, "upper_mark_eV": -1.7}, "Cr 3d": {"electrons_per_atom": 3.9, "centre_eV": -3.71, "lower_mark_eV": -4.9, "upper_mark_eV": -2.2}, "O 2p": {"electrons_per_atom": 4.8, "centre_eV": -2.23, "lower_mark_eV": -4.6, "upper_mark_eV": -0.4}}, "shares_within_0.3_eV_of_the_valence_band_top_percent": {"O 2p": 87, "Zn 3d": 10, "Cr 3d": 1, "the rest": 1}, "shares_within_0.3_eV_of_the_conduction_band_bottom_percent": {"Cr 3d": 55, "O 2p": 36, "Sr 4d": 1, "the rest": 7}, "shares_of_the_highest_filled_state_percent": {"O 2p": 89, "Zn 3d": 10, "the rest": 1}, "shares_of_the_lowest_empty_state_percent": {"Cr 3d": 56, "O 2p": 33, "the rest": 10}}, "ground_state": {"method": "r²SCAN", "program": "our DFT code", "energy_above_hull_meV_per_atom": 55, "magnetic_order": "none"}, "run_times": {"this_property": ["Our DFT code, r²SCAN single point with density of states, 2 runs (12 atoms, 6×6×6 k-mesh, 13×13×13 k-mesh for the density of states): 21 to 24 s each on 16 vCPUs (AMD EPYC).", "Of these, the runs added for the analysis of the shells (methods run: r²SCAN) used 6.4 vCPU-minutes.", "Of these, the runs added for the analysis of the band edges (methods run: r²SCAN) used 5.6 vCPU-minutes.", "A calculation may also rest on runs that weren't added for it."]}}